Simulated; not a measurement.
{"material": "amorphous SiO₂/largely crystalline HfO₂ with an oxide layer of 75% Nb and 25% Al", "family": "dipole layers between amorphous silica and largely crystalline hafnia", "design": {"dopant": "Nb", "codopant": "Al", "share": 25}, "added_cations_1e14_per_cm2": {"Al": 1.81, "Nb": 5.44}, "method": "Learned potentials made this structure. NEP89 quenched the two films, and PET-MAD relaxed them, and then, with every mass set to 25 u, melted the middle of the stack at 5000 K, held it at 3200 K for 4.5 ps, cooled it to 1400 K in 9 ps and then to 100 K, and relaxed it. r²SCAN at 500 eV (PAW, Γ point, dipole correction) then relaxed it for up to 12 steps, towards 0.12 eV/Å. Atoms tagged 0 stayed where the potentials put them, and those tagged 2 moved as one body. The undoped stacks' and crystalline oxides' values were calculated beforehand in the DFT code, with the same PAW files. A threshold shift is the vacuum step of a blank, which is the same stack with a layer of HfO₂, less this stack's.", "check_against_measurements": "This method missed its check: for six elements, differences between mean shifts were 0.32 V off, where 0.25 was allowed and predicting no change gives 0.44. That supports a large change's direction, and not its size. The other quantities are unchecked. Measured with Al alone, in other stacks: +40 mV for each 10¹⁴/cm² (Suarez-Segovia et al., IEEE Electron Device Letters), and +0.12 V for 0.56 nm of its oxide (Zheng et al., IEEE Transactions on Electron Devices, 2022). No measured shift was compared for Nb.", "limits": "There is no silicon channel, gate metal or fixed charge, and the layer was put at the interface by hand. The potentials have no explicit long-range electrostatics. PET-MAD's energies favour large dipoles more than r²SCAN's do, so it probably exaggerates differences between layers. The slab's free faces can set its gap. The melt's height is fixed by an assumed volume for each oxide, which the added thickness mostly repeats.", "note": "This is one small glass. Its step scatters from glass to glass by 0.6 to 1.2 V, depending on the layer, so only the mean of many is a prediction. A state's shares are as the DFT code divides it among the atoms, and another division would give other shares.", "zero_of_the_shifts": "The blank only adds HfO₂ to HfO₂, which should shift nothing, yet its vacuum step lies 0.26 ± 0.05 V from that of the stack with no layer, for an unknown cause. So the zero of these shifts is unsure by about that much, and those from the blank were mostly more negative than the measured ones. This layer's mean shift is negative from the blank and positive from the stack with no layer, so the calculation doesn't show which way it moves a threshold.", "threshold_shift_of_all_cells_V": {"mean": -0.023, "standard_error": 0.067, "cells": 127, "mean_from_the_stack_with_no_layer": 0.238}, "r2SCAN": {"vacuum_step_hafnia_less_silica_eV": -2.197, "slab_gap_eV": 3.344, "highest_filled_state_shares": {"O": 0.94, "Si": 0.0, "Hf": 0.03, "Al": 0.0, "Nb": 0.02}, "lowest_empty_state_shares": {"O": 0.33, "Si": 0.0, "Hf": 0.08, "Al": 0.0, "Nb": 0.59}, "threshold_shift_V": 0.368, "largest_force_left_eV_per_angstrom": 0.053, "dopants": {"Al": {"effective_coordination_number": 3.96, "oxygen_bond_angstrom": 1.766, "share_of_its_oxygens_on_Si": 0.25, "share_of_its_oxygens_on_Hf": 0.25}, "Nb": {"effective_coordination_number": 4.57, "oxygen_bond_angstrom": 1.915, "share_of_its_oxygens_on_Si": 0.15, "share_of_its_oxygens_on_Hf": 0.62}}, "Si_O_Si_bridges": 45, "oxygens_on_one_Si": 6, "O_O_bonds": 0}, "structure_from_the_learned_potentials": {"cell_angstrom": [10.5, 10.5, 29.0], "elements": "O O Si O O Si O O O O Si Si O Si O O Si Si Si O Si O O O Si Si O O O O Si Si O O O O Si O O O O O Si O Si Si O Si O O O O Si O O O O O O O O Si O Si Si Si O O Si O O O O O Hf O O O O O O Hf Hf Hf Hf O Hf Hf O O O O O O O Hf O Hf O O O O O O Hf O Hf Hf O O Hf O Hf O O O O O Hf Hf Hf O O Hf O O O Hf O O O Hf Hf O O Hf O O O O Hf Hf O O O Al O O O O O O Nb O O O O O O O O Nb Nb O Nb Al O Nb Nb O", "tags": "10011100110111100111001010010100011010000001010000110001011001111111010121122121211112211111222221211221122211222122111111112222111221221211222211111111111111111111111111", "positions_angstrom": [[0.419, 2.265, 10.647], [4.109, 6.675, 7.247], [1.584, 4.051, 7.771], [9.152, 8.938, 11.934], [5.192, 7.041, 10.749], [2.556, 4.271, 10.831], [2.352, 7.379, 5.494], [8.678, 5.124, 7.388], [0.828, 10.144, 10.023], [8.773, 3.269, 9.449], [1.629, 8.667, 6.215], [7.813, 4.774, 12.287], [2.584, 5.681, 14.401], [1.676, 8.868, 9.409], [6.9, 10.112, 12.057], [1.655, 8.47, 7.841], [7.398, 9.168, 8.304], [1.444, 6.926, 11.724], [8.253, 10.062, 11.213], [2.797, 3.15, 11.973], [3.836, 0.393, 6.072], [2.869, 3.189, 7.303], [2.859, 7.531, 12.188], [0.127, 3.354, 7.606], [4.442, 7.789, 11.993], [7.943, 5.652, 6.024], [7.91, 9.407, 5.204], [1.177, 7.59, 10.255], [6.96, 10.434, 7.383], [0.288, 7.237, 12.821], [5.672, 6.67, 7.667], [6.789, 10.482, 5.763], [5.194, 10.15, 5.522], [3.252, 9.278, 9.523], [1.27, 0.701, 12.522], [5.534, 3.272, 6.429], [9.193, 7.55, 12.775], [0.074, 8.82, 5.727], [6.182, 8.06, 8.363], [6.534, 6.389, 6.336], [7.602, 4.289, 5.151], [2.514, 9.981, 5.82], [3.943, 3.288, 6.073], [5.283, 0.337, 9.989], [9.007, 8.393, 5.929], [5.449, 0.155, 11.621], [3.984, 0.674, 7.678], [2.973, 6.073, 6.241], [8.116, 2.613, 7.054], [3.692, 1.853, 5.319], [8.9, 3.603, 11.951], [1.827, 4.147, 9.378], [9.042, 3.619, 7.902], [3.614, 4.779, 5.419], [7.008, 1.477, 5.118], [4.058, 4.768, 10.444], [8.846, 6.849, 5.377], [1.59, 5.347, 11.571], [6.579, 4.765, 11.213], [8.65, 8.45, 7.528], [5.913, 5.393, 8.635], [3.834, 0.283, 9.264], [8.778, 1.08, 11.134], [9.334, 2.558, 10.793], [1.361, 0.96, 10.881], [5.473, 5.485, 10.262], [8.47, 6.253, 12.119], [5.198, 1.548, 12.316], [7.038, 2.917, 5.888], [7.944, 9.572, 9.722], [1.665, 5.462, 6.993], [2.797, 1.23, 10.12], [0.471, 6.014, 23.875], [6.753, 5.771, 19.428], [2.814, 4.271, 19.688], [8.111, 7.755, 21.867], [5.391, 0.76, 22.062], [5.823, 6.89, 15.853], [8.156, 2.503, 23.821], [4.035, 9.542, 20.171], [0.466, 2.514, 23.88], [5.333, 9.406, 18.45], [2.653, 7.628, 19.677], [10.361, 6.272, 18.192], [5.368, 6.027, 17.794], [0.464, 9.517, 23.882], [6.864, 4.255, 23.448], [7.735, 7.606, 19.765], [9.379, 9.886, 20.2], [1.408, 3.059, 15.033], [4.846, 2.212, 16.518], [6.638, 7.811, 17.99], [8.112, 4.252, 21.863], [8.156, 9.5, 23.827], [5.391, 4.26, 22.058], [1.614, 7.765, 23.453], [0.141, 0.762, 22.064], [2.6, 0.676, 19.811], [2.861, 7.771, 21.866], [1.519, 2.588, 20.109], [8.276, 9.523, 16.319], [8.111, 0.752, 21.868], [5.391, 7.763, 22.06], [9.279, 2.455, 20.195], [3.844, 0.375, 15.96], [0.139, 7.764, 22.066], [4.276, 2.51, 22.347], [6.862, 7.755, 23.451], [6.361, 0.753, 18.354], [8.705, 6.555, 16.662], [1.612, 0.765, 23.456], [8.161, 5.999, 23.821], [9.527, 2.509, 22.35], [6.448, 4.481, 16.753], [5.715, 2.508, 23.875], [2.907, 9.516, 23.826], [4.552, 4.177, 18.532], [1.204, 7.903, 18.112], [8.114, 4.283, 19.762], [0.107, 9.539, 18.645], [0.226, 2.558, 18.604], [3.323, 1.344, 14.246], [4.106, 7.696, 18.288], [7.903, 0.791, 19.705], [2.862, 4.263, 21.862], [2.912, 6.015, 23.817], [2.909, 2.518, 23.824], [9.529, 6.009, 22.349], [3.805, 0.623, 18.116], [9.26, 7.966, 18.576], [3.892, 6.004, 20.262], [9.525, 9.512, 22.353], [6.86, 0.755, 23.453], [6.843, 9.44, 19.941], [5.718, 6.008, 23.872], [4.279, 6.012, 22.344], [9.23, 6.036, 20.202], [0.141, 4.26, 22.064], [1.806, 0.13, 15.786], [0.672, 5.654, 16.41], [1.616, 4.262, 23.451], [4.274, 9.512, 22.351], [5.714, 9.508, 23.879], [2.862, 0.769, 21.869], [5.066, 7.094, 13.335], [8.592, 0.762, 16.173], [7.38, 4.452, 13.841], [4.516, 9.397, 12.059], [1.513, 9.426, 20.077], [3.35, 8.51, 15.199], [4.048, 2.297, 20.094], [9.549, 4.26, 18.307], [6.405, 3.473, 15.204], [5.32, 9.716, 16.446], [1.147, 0.762, 18.335], [9.138, 1.02, 17.94], [9.943, 1.032, 15.039], [7.406, 1.931, 15.577], [3.684, 5.618, 16.59], [1.474, 5.815, 19.476], [8.402, 7.757, 14.193], [5.15, 2.311, 18.399], [2.063, 4.644, 15.918], [4.825, 3.597, 14.219], [4.01, 6.914, 14.913], [3.994, 2.511, 13.069], [1.873, 3.653, 17.801], [7.647, 7.788, 15.942], [1.2, 1.226, 14.425], [6.782, 2.781, 19.487]]}, "structure_after_r2SCAN": {"cell_angstrom": [10.5, 10.5, 29.0], "elements": "O O Si O O Si O O O O Si Si O Si O O Si Si Si O Si O O O Si Si O O O O Si Si O O O O Si O O O O O Si O Si Si O Si O O O O Si O O O O O O O O Si O Si Si Si O O Si O O O O O Hf O O O O O O Hf Hf Hf Hf O Hf Hf O O O O O O O Hf O Hf O O O O O O Hf O Hf Hf O O Hf O Hf O O O O O Hf Hf Hf O O Hf O O O Hf O O O Hf Hf O O Hf O O O O Hf Hf O O O Al O O O O O O Nb O O O O O O O O Nb Nb O Nb Al O Nb Nb O", "tags": "10011100110111100111001010010100011010000001010000110001011001111111010121122121211112211111222221211221122211222122111111112222111221221211222211111111111111111111111111", "positions_angstrom": [[0.467, 2.309, 10.572], [4.109, 6.675, 7.247], [1.584, 4.051, 7.771], [9.306, 9.025, 11.816], [5.225, 7.107, 10.658], [2.6, 4.332, 10.807], [2.352, 7.379, 5.494], [8.678, 5.124, 7.388], [0.864, 10.226, 9.871], [8.768, 3.3, 9.444], [1.629, 8.667, 6.215], [7.949, 4.893, 12.182], [2.804, 5.834, 14.136], [1.715, 8.912, 9.377], [6.984, 10.146, 12.03], [1.655, 8.47, 7.841], [7.398, 9.168, 8.304], [1.547, 7.009, 11.717], [8.329, 10.119, 11.164], [2.81, 3.177, 11.92], [3.836, 0.393, 6.072], [2.869, 3.189, 7.303], [2.966, 7.639, 12.147], [0.127, 3.354, 7.606], [4.534, 7.916, 11.883], [7.943, 5.652, 6.024], [7.91, 9.407, 5.204], [1.221, 7.67, 10.27], [6.96, 10.434, 7.383], [0.405, 7.339, 12.826], [5.672, 6.67, 7.667], [6.789, 10.482, 5.763], [5.194, 10.15, 5.522], [3.294, 9.301, 9.524], [1.382, 0.661, 12.359], [5.534, 3.272, 6.429], [9.318, 7.632, 12.637], [0.074, 8.82, 5.727], [6.182, 8.06, 8.363], [6.534, 6.389, 6.336], [7.602, 4.289, 5.151], [2.514, 9.981, 5.82], [3.943, 3.288, 6.073], [5.368, 0.359, 9.914], [9.007, 8.393, 5.929], [5.565, 0.243, 11.54], [3.984, 0.674, 7.678], [2.973, 6.073, 6.241], [8.116, 2.613, 7.054], [3.692, 1.853, 5.319], [9.002, 3.675, 11.912], [1.866, 4.203, 9.368], [9.042, 3.619, 7.902], [3.614, 4.779, 5.419], [7.008, 1.477, 5.118], [4.125, 4.798, 10.49], [8.846, 6.849, 5.377], [1.675, 5.431, 11.558], [6.672, 4.867, 11.172], [8.65, 8.45, 7.528], [5.913, 5.393, 8.635], [3.896, 0.294, 9.244], [8.821, 1.143, 11.105], [9.389, 2.609, 10.761], [1.419, 1.006, 10.752], [5.52, 5.532, 10.247], [8.663, 6.331, 11.924], [5.373, 1.684, 12.161], [7.038, 2.917, 5.888], [7.961, 9.608, 9.702], [1.665, 5.462, 6.993], [2.879, 1.281, 10.066], [0.71, 6.196, 23.465], [6.956, 5.94, 19.142], [2.979, 4.443, 19.298], [8.35, 7.938, 21.457], [5.63, 0.942, 21.652], [5.937, 6.956, 15.662], [8.395, 2.686, 23.411], [4.266, 9.729, 19.807], [0.705, 2.696, 23.47], [5.575, 9.591, 18.115], [2.834, 7.817, 19.256], [10.54, 6.453, 17.796], [5.466, 6.174, 17.611], [0.703, 9.699, 23.472], [7.102, 4.437, 23.038], [7.968, 7.772, 19.402], [9.639, 10.093, 19.792], [1.596, 3.156, 14.781], [5.05, 2.3, 16.162], [6.801, 7.953, 17.716], [8.35, 4.435, 21.453], [8.395, 9.683, 23.417], [5.63, 4.442, 21.648], [1.852, 7.948, 23.043], [0.38, 0.944, 21.654], [2.82, 0.844, 19.408], [3.1, 7.953, 21.456], [1.732, 2.77, 19.74], [8.491, 9.668, 16.055], [8.35, 0.934, 21.458], [5.63, 7.945, 21.65], [9.506, 2.644, 19.812], [4.002, 0.289, 15.603], [0.378, 7.947, 21.656], [4.514, 2.693, 21.938], [7.101, 7.938, 23.041], [6.594, 0.917, 17.972], [8.801, 6.713, 16.409], [1.85, 0.947, 23.046], [8.4, 6.182, 23.412], [9.766, 2.692, 21.94], [6.583, 4.536, 16.596], [5.954, 2.69, 23.465], [3.146, 9.698, 23.416], [4.71, 4.301, 18.218], [1.401, 8.068, 17.676], [8.314, 4.45, 19.35], [0.328, 9.724, 18.201], [0.424, 2.733, 18.234], [3.49, 1.38, 14.006], [4.271, 7.94, 17.88], [8.135, 0.969, 19.321], [3.101, 4.445, 21.452], [3.151, 6.197, 23.407], [3.148, 2.7, 23.414], [9.768, 6.191, 21.939], [4.02, 0.702, 17.713], [9.487, 8.16, 18.23], [4.153, 6.203, 19.79], [9.764, 9.694, 21.943], [7.099, 0.937, 23.043], [7.091, 9.626, 19.586], [5.957, 6.191, 23.462], [4.518, 6.194, 21.934], [9.455, 6.202, 19.799], [0.38, 4.442, 21.654], [1.925, 0.194, 15.549], [0.794, 5.785, 16.02], [1.855, 4.445, 23.041], [4.513, 9.694, 21.941], [5.952, 9.69, 23.469], [3.101, 0.951, 21.459], [5.253, 7.262, 13.2], [8.747, 0.907, 15.848], [7.514, 4.66, 13.739], [4.585, 9.525, 11.986], [1.734, 9.588, 19.64], [3.531, 8.726, 14.988], [4.282, 2.402, 19.688], [9.756, 4.432, 17.918], [6.524, 3.598, 15.003], [5.647, 9.806, 16.083], [1.361, 0.966, 17.97], [9.344, 1.212, 17.57], [10.098, 1.161, 14.735], [7.58, 2.084, 15.269], [3.78, 5.786, 16.37], [1.681, 6.017, 19.109], [8.425, 7.859, 13.974], [5.379, 2.464, 17.999], [2.21, 4.774, 15.592], [4.94, 3.76, 13.998], [4.167, 7.078, 14.739], [4.136, 2.619, 12.902], [2.05, 3.847, 17.46], [7.728, 7.968, 15.726], [1.364, 1.31, 14.187], [7.007, 2.937, 19.115]]}, "run_times": ["melt and quench of 2 cells with the learned potential PET-MAD, 64 runs (170 atoms): 2,141 to 6,332 s each on 4 vCPUs (AMD EPYC, Intel Xeon).", "r²SCAN relaxation, 128 runs (170 atoms): 119 to 1,205 s each on 16 vCPUs (AMD EPYC, Intel Xeon).", "HSE06 single point, 4 runs (170 atoms): 407 to 812 s each on 16 vCPUs (AMD EPYC)."]}